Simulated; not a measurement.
{"material": "amorphous Si₂₃Ge₁₄Se₆₃", "family": "selector and phase-change alloys", "design": {"base": "Se", "second": "Ge", "second_percent": 14, "third": "Si", "third_percent": 23, "fourth": null, "fourth_percent": 0}, "nominal_atomic_percent": {"Ge": 14.0, "Se": 63.0, "Si": 23.0}, "method": "One cell of this glass, which learned potentials quenched from the melt and DFT then relaxed. One cell's values scatter about the glass's. The melts were cooled under a load, which was chosen to bring six trial glasses near their measured densities. So fast a quench leaves more disorder than a real glass has, and the composition may really crystallise or unmix. VASP then calculated the cells in r²SCAN+rVV10 at one k-point, without spin. A cell counts as relaxed if no force is over 0.15 eV/Å. A learned potential proposes how the ions follow a strain or a field, and directions in which it slides are pinned. That can leave one cell's modulus a fifth too high. The moduli are Voigt's averages, an upper bound. Neighbours are counted within 0.4 Å of the sum of their covalent radii but not across four-membered rings, and their means are over the atoms. The mean bond length averages each kind of bond's median. The formation energy is from the elements' crystals and molecules, whose runs had their own cutoff and k-meshes, with no correction. The electrons' responses are plain r²SCAN's. The spectrum is of independent electrons on a finer mesh, with the empty bands raised by HSE06's shift. Tauc's line is fitted where α is 100,000 to 400,000 per cm. The index is at 1550 nm, from that spectrum alone. The index leaves out the defects' absorption, below the Tauc gap or under 0.25 eV in r²SCAN. A nearly gapless cell's index can be a fifth from the others'.", "check_against_measurements": {"summary": "Against measurements on chalcogenide films and glasses, this method's mean error, and its root-mean-square error in a change, were: density 3% low and 4% (32 cases, and 1 with no value); Young's modulus 14% low and 20% (32 cases); index 7% high and 11% (18 cases); dielectric constant κ 4% high and 24% (8 cases, and 2 with no value); Tauc gap 22% low and 29% (27 cases). Over amorphous materials of all sorts, they were 1% high and 2% for 50 bond lengths, and 1% high and 13% for 53 coordination numbers. Between like materials the Tauc gap did no better than predicting no change. There were too few cases to judge dielectric constant κ. No formation energy or thermal conductivity was compared.", "properties": {"density": {"bar": "met", "least_change_taken_as_resolved": "10%"}, "Young's modulus": {"bar": "missed, with an error in a change of 20%, against a bar of 13% and 44% for predicting no change", "least_change_taken_as_resolved": "22%"}, "refractive index": {"bar": "missed, with an error in a change of 11%, against a bar of 3.5% and 22% for predicting no change", "least_change_taken_as_resolved": "13%"}, "mean bond length": {"bar": "missed, with an error in a change of 2.7% among films, against a bar of 2% and 22% for predicting no change", "least_change_taken_as_resolved": "4%"}, "mean coordination number": {"bar": "missed, with an error in a change of 13% (15% among films), against a bar of 10% and 69% for predicting no change", "least_change_taken_as_resolved": "17%"}}, "failed": {"Tauc gap, between like materials": "an error in a change of 29%, against a bar of 9% and 24% for predicting no change"}}, "atoms_in_the_cell": {"Ge": 14, "Se": 63, "Si": 23}, "density_g_per_cm3": 3.643, "youngs_modulus_gpa": 15.874, "mean_coordination": 2.74, "mean_bond_length_angstrom": 2.363, "formation_energy_ev_per_atom": -0.325, "static_dielectric_constant": 7.814, "refractive_index": 2.299, "tauc_gap_ev": 2.21, "bulk_modulus_gpa": 12.254, "shear_modulus_gpa": 6.181, "electronic_dielectric_constant": 5.256, "hse06_gap_between_levels_at_gamma_ev": 1.382, "failures": [], "structure_from_the_learned_potential": {"cubic_cell_side_angstrom": 14.358, "positions_angstrom": {"Ge": [[12.68, 5.537, 7.595], [1.908, 11.277, 4.546], [2.532, 5.73, 5.697], [5.647, 3.499, 8.739], [6.472, 3.554, 3.434], [11.492, 8.612, 6.856], [11.884, 1.254, 6.419], [0.71, 1.268, 12.545], [4.432, 7.935, 8.322], [0.768, 14.123, 0.24], [10.038, 4.986, 5.636], [11.177, 8.509, 11.925], [3.642, 9.854, 5.805], [11.628, 11.686, 5.416]], "Se": [[8.471, 7.959, 0.931], [3.066, 5.077, 1.003], [2.486, 9.811, 7.961], [5.623, 12.458, 2.923], [12.407, 6.506, 11.612], [2.469, 6.306, 8.234], [1.093, 10.431, 13.371], [6.727, 3.801, 6.652], [5.245, 12.618, 10.005], [4.25, 12.512, 13.793], [9.382, 1.396, 6.535], [4.323, 3.272, 12.338], [2.461, 0.577, 10.987], [11.78, 9.682, 13.886], [1.071, 7.756, 5.121], [8.414, 0.523, 2.924], [11.662, 5.914, 0.959], [7.78, 10.32, 8.721], [5.977, 0.36, 6.192], [11.986, 6.601, 5.423], [8.526, 1.187, 12.681], [9.644, 2.881, 9.802], [11.4, 10.154, 10.223], [11.731, 12.53, 7.769], [6.029, 1.496, 9.918], [0.691, 11.372, 2.49], [0.714, 0.124, 7.703], [8.613, 12.28, 5.348], [4.071, 2.877, 4.042], [8.925, 13.652, 9.362], [11.647, 3.182, 4.677], [0.373, 4.323, 6.625], [0.529, 3.72, 12.85], [2.753, 6.381, 11.832], [5.721, 6.209, 2.859], [6.38, 3.144, 0.98], [3.539, 2.86, 7.809], [4.527, 9.541, 11.937], [0.253, 4.312, 2.677], [13.224, 1.039, 1.219], [0.333, 11.816, 9.9], [6.007, 6.496, 13.462], [5.36, 11.35, 6.452], [9.068, 11.538, 1.63], [2.413, 1.31, 1.311], [11.796, 3.085, 13.026], [14.285, 11.104, 6.001], [8.159, 8.72, 4.32], [3.544, 9.205, 1.253], [9.249, 5.118, 3.249], [11.561, 9.063, 2.967], [13.551, 7.86, 8.445], [7.671, 11.738, 12.378], [11.753, 14.04, 4.342], [0.221, 7.665, 1.399], [8.997, 5.048, 12.822], [4.77, 7.776, 5.799], [13.263, 0.786, 10.998], [0.487, 1.44, 4.565], [6.038, 5.583, 9.871], [8.828, 8.242, 11.689], [2.718, 13.489, 4.744], [9.797, 7.411, 8.192]], "Si": [[0.549, 2.023, 2.327], [3.352, 10.412, 13.673], [8.241, 1.209, 10.408], [13.918, 3.502, 4.669], [7.861, 12.672, 3.198], [7.955, 6.911, 2.902], [5.42, 11.645, 12.053], [1.177, 7.99, 7.334], [2.589, 4.508, 13.189], [13.999, 12.491, 7.832], [4.943, 2.447, 6.026], [7.474, 12.108, 10.139], [4.921, 13.07, 5.033], [9.722, 3.031, 12.103], [9.441, 9.096, 9.673], [1.315, 9.634, 1.139], [9.533, 14.348, 4.837], [5.346, 5.108, 0.807], [0.636, 14.119, 9.967], [11.243, 5.291, 13.167], [4.817, 5.426, 11.812], [12.351, 8.083, 1.044], [9.33, 9.407, 2.465]]}}, "structure_relaxed_by_dft": {"cubic_cell_side_angstrom": 14.463, "positions_angstrom": {"Ge": [[12.669, 5.608, 7.669], [1.899, 11.322, 4.618], [2.424, 5.587, 5.81], [5.639, 3.53, 8.713], [6.454, 3.601, 3.395], [11.598, 8.69, 6.865], [12.003, 1.267, 6.472], [0.526, 1.395, 12.635], [4.387, 8.038, 8.461], [0.28, 0.058, 0.344], [10.151, 5.012, 5.623], [11.124, 8.454, 11.888], [3.596, 10.069, 6.056], [11.796, 11.802, 5.436]], "Se": [[8.628, 7.873, 0.871], [3.075, 5.129, 0.925], [2.347, 9.801, 8.132], [5.853, 12.04, 3.262], [12.394, 6.478, 11.568], [2.489, 6.302, 8.331], [1.356, 10.911, 13.676], [6.718, 3.835, 6.613], [5.402, 12.76, 10.385], [4.689, 12.692, 14.184], [9.476, 1.414, 6.474], [4.292, 3.339, 12.322], [2.404, 0.396, 11.362], [11.676, 9.564, 13.909], [1.087, 7.709, 5.193], [8.492, 0.242, 2.94], [11.985, 5.782, 0.838], [7.792, 10.478, 8.753], [6.037, 0.465, 5.927], [12.104, 6.649, 5.448], [8.461, 1.278, 12.674], [9.467, 3.007, 9.777], [11.387, 10.157, 10.238], [11.851, 12.671, 7.786], [5.955, 1.471, 9.836], [0.307, 10.953, 2.877], [0.936, 0.025, 7.751], [8.856, 12.299, 5.541], [4.038, 2.986, 3.976], [8.966, 13.812, 9.401], [11.823, 3.215, 4.729], [0.324, 4.331, 6.884], [0.532, 3.897, 12.772], [2.848, 6.533, 11.893], [5.813, 6.184, 2.822], [6.393, 3.144, 0.952], [3.518, 2.876, 7.755], [4.747, 9.676, 12.398], [0.466, 4.586, 3.024], [13.139, 1.676, 1.371], [0.199, 11.984, 10.044], [6.09, 6.475, 13.529], [4.829, 11.912, 6.914], [9.299, 11.453, 1.79], [2.216, 1.418, 1.234], [11.835, 3.034, 12.841], [14.418, 11.178, 6.149], [8.374, 8.581, 4.285], [3.544, 9.454, 1.558], [9.385, 5.016, 3.203], [11.799, 8.941, 2.85], [13.617, 7.872, 8.518], [8.005, 11.755, 12.482], [11.914, 14.173, 4.378], [0.327, 7.722, 0.967], [9.083, 5.063, 13.015], [4.875, 8.111, 5.959], [13.427, 1.03, 10.782], [0.557, 1.516, 4.637], [6.064, 5.61, 9.874], [8.778, 8.155, 11.555], [2.794, 13.467, 4.125], [9.8, 7.507, 8.075]], "Si": [[0.537, 2.298, 2.433], [3.587, 10.686, 14.075], [8.16, 1.251, 10.404], [14.082, 3.566, 4.856], [8.059, 12.503, 3.392], [8.098, 6.803, 2.83], [5.726, 11.738, 12.402], [1.149, 7.932, 7.403], [2.589, 4.621, 13.186], [14.126, 12.614, 7.928], [4.911, 2.501, 5.954], [7.624, 12.214, 10.275], [4.876, 13.178, 5.039], [9.695, 3.091, 12.073], [9.421, 9.144, 9.613], [1.317, 9.771, 1.194], [9.677, 14.378, 4.864], [5.359, 5.112, 0.751], [0.69, 14.255, 10.041], [11.354, 5.231, 13.189], [4.866, 5.48, 11.845], [12.52, 8.003, 0.881], [9.548, 9.262, 2.429]]}}, "run_times": ["melt and quench on a learned NEP in LAMMPS, and an anneal on PET-MAD-S 1.6, 6 runs (100 atoms): 1,162 to 1,249 s each on 4 vCPUs (AMD EPYC).", "r²SCAN+rVV10 relaxation in VASP, 6 runs (100 atoms): 331 to 1,472 s each on 16 vCPUs (AMD EPYC, Intel Xeon).", "r²SCAN response to a field in VASP, 4 runs (100 atoms): 963 to 2,279 s each on 16 vCPUs (AMD EPYC, Intel Xeon).", "r²SCAN+rVV10 force constants in VASP, 4 runs (100 atoms): 412 to 561 s each on 16 vCPUs (AMD EPYC, Intel Xeon).", "r²SCAN+rVV10 elastic constants in VASP, 6 runs (100 atoms): 902 to 1,136 s each on 16 vCPUs (AMD EPYC, Intel Xeon).", "HSE06 levels in VASP, 4 runs (100 atoms): 130 to 223 s each on 16 vCPUs (AMD EPYC, Intel Xeon).", "r²SCAN optical spectrum in VASP, 4 runs (100 atoms): 317 to 668 s each on 16 vCPUs (AMD EPYC, Intel Xeon)."]}